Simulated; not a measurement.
{"material": "amorphous SiO₂/largely crystalline HfO₂ with an oxide layer of 75% Sr and 25% Mo", "family": "dipole layers between amorphous silica and largely crystalline hafnia", "design": {"dopant": "Sr", "codopant": "Mo", "share": 25}, "added_cations_1e14_per_cm2": {"Mo": 1.81, "Sr": 5.44}, "method": "Learned potentials made this structure. NEP89 quenched the two films, and PET-MAD relaxed them, and then, with every mass set to 25 u, melted the middle of the stack at 5000 K, held it at 3200 K for 4.5 ps, cooled it to 1400 K in 9 ps and then to 100 K, and relaxed it. r²SCAN at 500 eV (PAW, Γ point, dipole correction) then relaxed it for up to 12 steps, towards 0.12 eV/Å. Atoms tagged 0 stayed where the potentials put them, and those tagged 2 moved as one body. The undoped stacks' and crystalline oxides' values were calculated beforehand in the DFT code, with the same PAW files. A threshold shift is the vacuum step of a blank, which is the same stack with a layer of HfO₂, less this stack's.", "check_against_measurements": "This method missed its check: for six elements, differences between mean shifts were 0.32 V off, where 0.25 was allowed and predicting no change gives 0.44. That supports a large change's direction, and not its size. The other quantities are unchecked. No measured shift was compared for Mo. Measured with Sr alone, in other stacks: the most negative of five caps of unknown dose (Kirsch et al., Applied Physics Letters, 2008), whose shifts were 0.25 to 0.6 V in size (Sivasubramani et al., VLSI Symposium 2007).", "limits": "There is no silicon channel, gate metal or fixed charge, and the layer was put at the interface by hand. The potentials have no explicit long-range electrostatics. PET-MAD's energies favour large dipoles more than r²SCAN's do, so it probably exaggerates differences between layers. The slab's free faces can set its gap. The melt's height is fixed by an assumed volume for each oxide, which the added thickness mostly repeats.", "note": "This is one small glass. Its step scatters from glass to glass by 0.6 to 1.2 V, depending on the layer, so only the mean of many is a prediction. A state's shares are as the DFT code divides it among the atoms, and another division would give other shares.", "zero_of_the_shifts": "The blank only adds HfO₂ to HfO₂, which should shift nothing, yet its vacuum step lies 0.26 ± 0.05 V from that of the stack with no layer, for an unknown cause. So the zero of these shifts is unsure by about that much, and those from the blank were mostly more negative than the measured ones.", "threshold_shift_of_all_cells_V": {"mean": -0.851, "standard_error": 0.081, "cells": 127, "mean_from_the_stack_with_no_layer": -0.588}, "r2SCAN": {"vacuum_step_hafnia_less_silica_eV": -0.75, "slab_gap_eV": 2.97, "highest_filled_state_shares": {"O": 0.94, "Si": 0.05, "Hf": 0.0, "Sr": 0.01, "Mo": 0.0}, "lowest_empty_state_shares": {"O": 0.4, "Si": 0.02, "Hf": 0.0, "Sr": 0.01, "Mo": 0.58}, "threshold_shift_V": -0.395, "largest_force_left_eV_per_angstrom": 0.054, "dopants": {"Mo": {"effective_coordination_number": 4.09, "oxygen_bond_angstrom": 1.789, "share_of_its_oxygens_on_Si": 0.33, "share_of_its_oxygens_on_Hf": 0.22}, "Sr": {"effective_coordination_number": 5.86, "oxygen_bond_angstrom": 2.562, "share_of_its_oxygens_on_Si": 0.52, "share_of_its_oxygens_on_Hf": 0.48}}, "Si_O_Si_bridges": 40, "oxygens_on_one_Si": 16, "O_O_bonds": 0}, "structure_from_the_learned_potentials": {"cell_angstrom": [10.5, 10.5, 29.0], "elements": "O O O O O O O O O Si O O Si Si O Si Si Si O O O O O O O Si O O O O O Si O O O O O O O O O O Si Si Si O Si O O O Si O O O Si Si O O Si Si Si O Si O Si Si O O Si O Si Si O Hf O O Hf Hf Hf O O Hf Hf O O O O Hf O O O O Hf Hf Hf Hf Hf O O O O Hf Hf O O O Hf O Hf O O O Hf Hf O O Hf O O Hf O Hf O O O Hf Hf O O O O O O Hf O O O O O O O O O O O O O O O Sr Sr O O Mo O Sr Sr Sr O O O Sr O Mo", "tags": "01101110110101000101001000100111001000011100110111111101000100000100111121112212122111121122111111222112222212221121222222121221111122122212111111111111111111111111", "positions_angstrom": [[2.528, 2.356, 7.557], [2.483, 8.39, 10.571], [0.028, 8.131, 9.743], [9.384, 2.866, 5.284], [1.021, 1.262, 12.554], [6.917, 2.414, 16.496], [2.707, 8.114, 18.948], [5.701, 1.542, 7.942], [5.048, 1.766, 10.425], [1.464, 7.384, 9.774], [9.777, 0.232, 5.554], [1.348, 6.098, 10.743], [1.121, 2.605, 8.331], [1.371, 0.86, 16.869], [4.651, 5.591, 5.015], [5.046, 5.304, 8.169], [5.757, 1.38, 6.33], [0.022, 9.667, 9.212], [10.267, 6.33, 7.37], [3.834, 8.654, 14.538], [6.161, 8.542, 7.672], [0.676, 4.146, 8.175], [8.348, 2.764, 12.083], [8.3, 8.687, 6.003], [2.06, 7.514, 8.155], [2.782, 2.344, 5.939], [2.657, 0.458, 10.676], [6.246, 7.569, 5.229], [6.214, 5.723, 7.137], [1.541, 10.002, 8.636], [1.156, 2.392, 9.934], [0.736, 5.421, 12.192], [2.756, 3.814, 5.251], [6.211, 10.37, 5.855], [6.55, 0.414, 11.962], [10.495, 1.789, 7.49], [9.468, 9.701, 8.009], [2.093, 6.323, 5.846], [4.251, 1.66, 5.716], [4.195, 9.405, 8.952], [1.838, 4.339, 12.547], [6.242, 8.643, 10.357], [6.706, 8.83, 6.175], [8.045, 3.649, 5.871], [2.804, 9.726, 9.65], [2.002, 0.452, 15.453], [3.29, 5.213, 5.833], [0.495, 6.577, 13.405], [10.417, 0.191, 10.479], [4.883, 6.679, 9.114], [5.107, 1.254, 12.005], [5.232, 4.023, 9.147], [8.41, 9.106, 11.941], [4.412, 3.772, 16.322], [1.117, 7.121, 6.884], [4.954, 9.53, 13.831], [1.428, 1.684, 5.29], [7.371, 4.934, 5.043], [9.78, 4.975, 8.136], [1.199, 1.148, 10.979], [6.162, 5.963, 5.532], [6.855, 2.518, 5.894], [9.676, 9.382, 6.438], [8.59, 4.231, 7.311], [10.389, 1.69, 5.858], [5.388, 8.279, 9.049], [3.717, 4.89, 7.363], [0.492, 8.458, 6.193], [6.866, 9.24, 11.759], [9.08, 5.138, 9.561], [5.923, 2.493, 9.264], [10.465, 6.638, 14.993], [3.602, 9.073, 23.985], [1.84, 6.463, 19.76], [8.878, 5.495, 17.968], [6.223, 6.061, 15.441], [1.853, 2.672, 23.555], [1.853, 7.921, 23.553], [10.499, 4.221, 17.513], [7.104, 6.632, 23.922], [3.512, 0.081, 20.339], [3.602, 5.257, 22.455], [5.353, 7.92, 23.554], [7.296, 8.838, 16.564], [4.391, 2.667, 19.037], [2.383, 0.69, 18.161], [0.054, 0.299, 20.287], [0.106, 0.008, 22.454], [3.56, 6.515, 16.564], [3.86, 5.31, 14.034], [0.1, 3.823, 23.979], [5.352, 9.388, 22.166], [1.532, 9.691, 19.404], [7.424, 6.694, 16.94], [9.023, 6.679, 19.855], [9.47, 9.039, 16.45], [5.229, 1.067, 19.827], [7.059, 0.073, 20.347], [0.104, 6.633, 23.921], [3.604, 1.383, 23.928], [1.853, 4.136, 22.163], [7.139, 9.192, 18.779], [5.906, 3.355, 17.897], [8.855, 9.391, 22.162], [1.855, 1.41, 21.973], [8.856, 6.662, 21.967], [8.853, 2.67, 23.548], [0.104, 9.075, 23.979], [7.067, 0.475, 16.269], [7.1, 3.821, 23.974], [5.35, 1.408, 21.967], [7.104, 1.381, 23.918], [8.79, 1.467, 19.693], [5.657, 6.434, 19.818], [5.353, 6.659, 21.97], [8.914, 7.051, 15.495], [5.351, 2.671, 23.548], [8.852, 4.14, 22.16], [8.858, 1.412, 21.966], [0.102, 5.256, 22.453], [1.855, 6.658, 21.97], [7.103, 0.005, 22.452], [3.71, 5.67, 20.272], [3.603, 3.824, 23.981], [0.443, 10.055, 17.474], [7.102, 5.257, 22.453], [3.603, 0.006, 22.459], [5.791, 7.716, 18.199], [0.831, 2.406, 16.783], [6.829, 4.977, 11.476], [0.065, 5.449, 20.396], [8.773, 7.98, 18.201], [1.856, 9.385, 22.161], [8.854, 7.923, 23.55], [0.318, 7.945, 19.805], [3.603, 6.632, 23.925], [0.103, 1.382, 23.925], [5.35, 4.138, 22.159], [7.223, 5.362, 20.366], [7.103, 9.073, 23.978], [8.406, 0.242, 18.058], [5.675, 0.083, 18.042], [6.099, 5.31, 18.011], [9.944, 2.88, 19.015], [1.555, 4.953, 18.401], [0.572, 8.11, 15.466], [7.226, 7.835, 20.247], [6.976, 2.424, 19.361], [5.687, 0.002, 14.926], [1.804, 9.297, 13.594], [3.926, 8.998, 16.932], [5.964, 8.595, 12.967], [8.844, 0.054, 15.306], [8.247, 4.127, 11.017], [0.294, 5.246, 15.739], [2.539, 2.635, 14.192], [4.242, 4.663, 11.69], [1.99, 2.68, 19.764], [9.722, 4.898, 11.964], [7.44, 2.886, 9.662], [4.691, 2.568, 12.815], [9.028, 0.644, 12.863], [4.184, 0.041, 12.728], [4.523, 5.437, 15.631]]}, "structure_after_r2SCAN": {"cell_angstrom": [10.5, 10.5, 29.0], "elements": "O O O O O O O O O Si O O Si Si O Si Si Si O O O O O O O Si O O O O O Si O O O O O O O O O O Si Si Si O Si O O O Si O O O Si Si O O Si Si Si O Si O Si Si O O Si O Si Si O Hf O O Hf Hf Hf O O Hf Hf O O O O Hf O O O O Hf Hf Hf Hf Hf O O O O Hf Hf O O O Hf O Hf O O O Hf Hf O O Hf O O Hf O Hf O O O Hf Hf O O O O O O Hf O O O O O O O O O O O O O O O Sr Sr O O Mo O Sr Sr Sr O O O Sr O Mo", "tags": "01101110110101000101001000100111001000011100110111111101000100000100111121112212122111121122111111222112222212221121222222121221111122122212111111111111111111111111", "positions_angstrom": [[2.528, 2.356, 7.557], [2.465, 8.355, 10.59], [0.047, 8.113, 9.73], [9.384, 2.866, 5.284], [1.09, 1.276, 12.526], [7.37, 2.138, 16.159], [3.214, 7.861, 18.663], [5.701, 1.542, 7.942], [5.155, 1.785, 10.45], [1.475, 7.353, 9.734], [9.777, 0.232, 5.554], [1.402, 5.964, 10.513], [1.121, 2.605, 8.331], [1.828, 0.598, 16.575], [4.651, 5.591, 5.015], [5.046, 5.304, 8.169], [5.757, 1.38, 6.33], [0.033, 9.652, 9.215], [10.267, 6.33, 7.37], [4.137, 8.337, 14.284], [6.161, 8.542, 7.672], [0.676, 4.146, 8.175], [8.229, 2.739, 12.124], [8.3, 8.687, 6.003], [2.06, 7.514, 8.155], [2.782, 2.344, 5.939], [2.713, 0.433, 10.686], [6.246, 7.569, 5.229], [6.214, 5.723, 7.137], [1.57, 9.971, 8.647], [1.212, 2.396, 9.92], [0.96, 5.192, 11.941], [2.756, 3.814, 5.251], [6.211, 10.37, 5.855], [6.761, 0.304, 11.802], [10.495, 1.789, 7.49], [9.468, 9.701, 8.009], [2.093, 6.323, 5.846], [4.251, 1.66, 5.716], [4.235, 9.364, 9.028], [2.121, 4.153, 12.23], [6.399, 8.549, 10.26], [6.706, 8.83, 6.175], [8.045, 3.649, 5.871], [2.823, 9.688, 9.67], [2.476, 0.208, 15.171], [3.29, 5.213, 5.833], [0.795, 6.363, 13.12], [10.474, 0.229, 10.439], [4.877, 6.661, 9.11], [5.309, 1.1, 11.968], [5.291, 4.007, 9.116], [8.681, 9.073, 11.67], [4.836, 3.515, 16.14], [1.117, 7.121, 6.884], [5.241, 9.277, 13.644], [1.428, 1.684, 5.29], [7.371, 4.934, 5.043], [9.78, 4.975, 8.136], [1.268, 1.159, 10.959], [6.162, 5.963, 5.532], [6.855, 2.518, 5.894], [9.676, 9.382, 6.438], [8.59, 4.231, 7.311], [10.389, 1.69, 5.858], [5.422, 8.237, 9.047], [3.717, 4.89, 7.363], [0.492, 8.458, 6.193], [7.13, 9.14, 11.593], [9.088, 5.138, 9.561], [5.988, 2.484, 9.247], [10.878, 6.364, 14.719], [4.115, 8.779, 23.636], [2.346, 6.19, 19.409], [9.343, 5.208, 17.618], [6.57, 5.834, 15.116], [2.366, 2.378, 23.206], [2.366, 7.627, 23.204], [10.944, 3.954, 17.214], [7.618, 6.338, 23.573], [4.04, -0.213, 19.993], [4.115, 4.963, 22.106], [5.866, 7.626, 23.205], [7.739, 8.548, 16.255], [4.902, 2.389, 18.734], [2.83, 0.469, 17.873], [0.528, -0.007, 19.953], [0.619, -0.286, 22.105], [4.01, 6.265, 16.47], [4.034, 5.037, 13.966], [0.614, 3.529, 23.63], [5.865, 9.094, 21.816], [2.037, 9.427, 19.106], [7.849, 6.427, 16.578], [9.521, 6.38, 19.508], [9.904, 8.793, 16.17], [5.743, 0.795, 19.506], [7.577, -0.217, 20.012], [0.617, 6.34, 23.572], [4.117, 1.089, 23.578], [2.366, 3.843, 21.814], [7.621, 8.882, 18.479], [6.401, 3.084, 17.584], [9.368, 9.098, 21.812], [2.368, 1.116, 21.624], [9.369, 6.368, 21.618], [9.366, 2.376, 23.199], [0.617, 8.781, 23.63], [7.457, 0.189, 16.001], [7.613, 3.527, 23.626], [5.863, 1.115, 21.618], [7.617, 1.088, 23.569], [9.294, 1.156, 19.362], [6.146, 6.139, 19.491], [5.866, 6.366, 21.621], [9.329, 6.76, 15.176], [5.864, 2.377, 23.2], [9.365, 3.846, 21.811], [9.372, 1.118, 21.616], [0.615, 4.962, 22.104], [2.368, 6.365, 21.621], [7.616, -0.289, 22.104], [4.201, 5.357, 19.926], [4.116, 3.53, 23.632], [0.92, 9.789, 17.162], [7.615, 4.963, 22.104], [4.116, -0.288, 22.11], [6.253, 7.444, 17.907], [1.27, 2.142, 16.423], [6.987, 5.044, 11.489], [0.568, 5.153, 20.038], [9.243, 7.689, 17.872], [2.369, 9.091, 21.812], [9.367, 7.63, 23.201], [0.815, 7.652, 19.459], [4.116, 6.338, 23.576], [0.616, 1.088, 23.576], [5.864, 3.844, 21.81], [7.716, 5.058, 20.01], [7.616, 8.779, 23.629], [8.892, -0.075, 17.722], [6.166, -0.206, 17.732], [6.583, 5.038, 17.663], [10.439, 2.577, 18.684], [2.03, 4.68, 18.039], [1.001, 7.811, 15.228], [7.725, 7.533, 19.94], [7.487, 2.124, 19.018], [5.962, -0.282, 14.771], [2.126, 9.124, 13.348], [4.381, 8.76, 16.652], [6.341, 8.424, 12.826], [9.234, -0.217, 15.017], [8.31, 4.068, 11.012], [0.744, 4.94, 15.397], [2.641, 2.595, 14.128], [4.494, 4.397, 11.666], [2.512, 2.461, 19.437], [9.969, 4.565, 11.847], [7.51, 2.868, 9.626], [4.892, 2.326, 12.896], [9.179, 0.62, 12.712], [4.45, -0.224, 12.545], [4.897, 5.186, 15.469]]}, "run_times": ["melt and quench of 2 cells with the learned potential PET-MAD, 64 runs (164 atoms): 2,013 to 4,847 s each on 4 vCPUs (AMD EPYC, Intel Xeon).", "r²SCAN relaxation, 128 runs (164 atoms): 104 to 1,006 s each on 16 vCPUs (AMD EPYC, Intel Xeon).", "HSE06 single point, 4 runs (164 atoms): 482 to 941 s each on 16 vCPUs (AMD EPYC, Intel Xeon)."]}